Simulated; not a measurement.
{"formula": "Y2AlSn2", "space_group": "P4/mbm", "property": "plasma frequency and Fermi velocity", "method": {"name": "r²SCAN", "program": "The DFT code and BoltzTraP2 26.3.1", "known_error": "In our tests on 28 metals, its plasma frequencies missed the measured ones by 13% in the median and were mostly too high, most of all in the magnets Fe and FeSn, at 1.7 and 2.6 times the measured."}, "notes": ["BoltzTraP2 interpolated the bands from 225 irreducible k-points. The sums over the Fermi surface are at 300 K, without spin–orbit coupling. The plasma frequency is Drude's, unscreened. All electrons are taken to have one mean free path λ, which isn't calculated. Correlations that make electrons heavier are left out."], "caution": "The crystal's structure or ground state is in some doubt; see the notes after the results.", "values": {"plasma_frequency_eV": 3.21, "rms_fermi_velocity_1e5_m_per_s": 4.25, "resistivity_times_mean_free_path_1e-16_ohm_m2": 22.1, "lowest_plasma_frequency_eV": 3.18, "highest_plasma_frequency_eV": 3.28, "resistivity_times_mean_free_path_along_best_axis_1e-16_ohm_m2": 21.9, "resistivity_times_mean_free_path_along_worst_axis_1e-16_ohm_m2": 22.2}, "structure": {"cell": {"a": 7.421, "c": 4.569}, "sites": [["Y", "4g", 0.1732, 0.6732, 0], ["Al", "2b", 0, 0, 0.5], ["Sn", "4h", 0.3636, 0.8636, 0.5]], "relaxed_in": "r²SCAN", "starting_structure": "a calculated one from the Alexandria database"}, "ground_state": {"method": "r²SCAN", "program": "dft", "energy_above_hull_meV_per_atom": 104, "magnetic_order": "none"}, "notes_on_the_results": {"notes": ["The plasma frequency is 3.18 eV in the ab plane and 3.28 along c, with a root mean square of 3.21. On their own k-mesh, these sums have 0.55 states per eV and atom at the Fermi level.", "The resistivity times λ is 22.2 × 10⁻¹⁶ Ω m² in the ab plane and 21.9 along c, with a harmonic mean of 22.1.", "The remaining notes are on the crystal's structure and ground state.", "Another structure of this formula, one built by analogy with a form of Y₂AlSi₂, in space group Immm, lies 40 meV per atom below the crystal."]}, "run_times": {"this_property": ["r²SCAN single point with band energies (10 atoms, 180 k-points, bands at 42 k-points): 23 s on 4 vCPUs (Intel Xeon).", "r²SCAN single point with band energies, 4 runs (10 atoms, 180 k-points): from 12 s (bands at 100 k-points) to 19 s (bands at 320 k-points) on 16 vCPUs (Intel Xeon), summing to 61 s.", "BoltzTraP2, band interpolation and Boltzmann transport, 3 runs (10 atoms, 5 bands): from 3 s (42 irreducible k-points) to 4 s (225 irreducible k-points) on 4 vCPUs (Intel Xeon), summing to 10 s.", "Together these used 18 vCPU-minutes."]}}